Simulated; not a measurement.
{"formula": "GaAl3As4", "space_group": "P-43m", "property": "Pockels effect", "method": {"name": "r²SCAN perturbation theory for χ⁽²⁾, the Raman tensors, the Born charges and the vibrations at Γ, in a clamped cell at 0 K and at low optical frequency", "program": "The DFT code, with our own scripts for combining those by Veithen, Gonze and Ghosez's formula", "known_error": "In our tests on ten bulk crystals with gaps over 1.5 eV in r²SCAN, a main entry was typically 16% from the measured one and 0.6 to 1.3 times it, but three or four times off against films of AlN and GaN, and other entries were rougher."}, "notes": ["r is in Voigt's notation, with x, y and z along a, b and c. Symmetry gives the entries that aren't listed, and all change sign in the inverted crystal.", "Each largest value is over all polarisations of the light and directions of the field. The field's sense, which isn't given, is the one that makes r positive, and its parts' signs follow that.", "A field E changes the refractive index n by −n³rE/2.", "A direction in square brackets is a lattice vector's.", "The remaining notes are on the crystal's structure and ground state.", "The gap in r²SCAN is typically 20 to 30% too narrow, by our tests."], "values": {"largest_r_pm_per_V": 1.56, "largest_n3r_pm_per_V": 41.8, "largest_n3r_over_the_permittivity_along_the_field_pm_per_V": 3.81, "of_the_largest_r": {"light_polarised": "along [111]", "field": "along [111]", "electrons_part_pm_per_V": 2.33, "ions_part_pm_per_V": -0.77, "clamped_permittivity_along_the_field": 11.0, "vibrations_that_give_most": [{"frequency_cm-1": 354, "part_pm_per_V": -0.41, "kinetic_energy": "74% on Al and 26% on As"}, {"frequency_cm-1": 243, "part_pm_per_V": -0.31, "kinetic_energy": "53% on Ga and 46% on As"}, {"frequency_cm-1": 380, "part_pm_per_V": -0.09, "kinetic_energy": "94% on Al"}]}, "r_pm_per_V": {"r41": -1.35}, "electrons_parts_pm_per_V": {"r41": -2.01}, "ions_parts_pm_per_V": {"r41": 0.66}, "refractive_index": 2.994}, "measured": ["Measured on Al0.75Ga0.25As (alloy, F-43m): refractive index 3.027 (film, at 1550 nm, m-line grating coupling)."], "structure": {"cell": {"a": 5.677}, "sites": [["Ga", "1a", 0, 0, 0], ["Al", "3c", 0, 0.5, 0.5], ["As", "4e", 0.2504, 0.2504, 0.2504]], "relaxed_in": "r²SCAN", "starting_structure": "an ordered model of a disordered alloy, made by putting other elements into a structure from the Materials Project or the Crystallography Open Database and relaxing it with the learned potential PET-OMat"}, "ground_state": {"method": "r²SCAN", "program": "dft", "energy_above_hull_meV_per_atom": 3, "magnetic_order": "none"}, "notes_on_the_results": {"notes": ["The electrons' response keeps r²SCAN's own gap, which is about 1.5 eV on its k-mesh, though a mesh can miss the band edges. The cell is clamped, as above its acoustic resonances, so the part that a piezoelectric strain adds is left out.", "The product n³r is largest for about the same light and field as r.", "The ratio of n³r to the clamped permittivity along the field is largest for about the same light and field as r."]}, "run_times": {"this_property": ["r²SCAN DFPT Raman tensors and χ⁽²⁾ with their ground state (8 atoms, 4×4×4 k-mesh, 7×7×7 k-mesh for the density and further k-points of its own for the field's response): 93 s on 16 vCPUs (AMD EPYC).", "r²SCAN DFPT Γ-point phonons, permittivity and Born charges with their ground state (8 atoms, 5×5×5 k-mesh, 5×5×5 k-mesh for the density and further k-points of its own for the field's response): 24 s on 16 vCPUs (AMD EPYC).", "Together these used 31 vCPU-minutes."]}}